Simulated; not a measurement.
{"formula": "FeAlO(PO4)", "space_group": "P2_1/c", "property": "refractive index and optical absorption", "method": {"name": "r²SCAN+U by independent particles, moved to HSE06's gap, without excitons, local fields, phonons or spin–orbit coupling", "program": "dft", "known_error": "We have no test on magnets, and in our tests on 54 other crystals with direct gaps over 1.2 eV, it missed the refractive index measured below the gap by 3% on average."}, "notes": ["In a magnet one shift for all transitions is crude, and those within an ion's own shell, which colour many such crystals, are missing.", "The onsets share the error of HSE06's gap. In our tests on 44 magnetic insulators of 3d metals, HSE06 missed the measured gap, mostly an edge of absorption, by 0.7 eV on average, and was usually too wide.", "The remaining notes are on the crystal's structure and ground state.", "In our tests on oxides, the gap in r²SCAN with a U missed measured ones by 0.5 eV on average, and was about as often too wide as too narrow.", "r²SCAN+U can choose the wrong magnetic order, or give one to a crystal that really has none."], "caution": "The crystal's structure or ground state is in some doubt; see the notes after the results.", "structure": {"cell": {"a": 7.137, "b": 10.545, "c": 5.499, "beta": 98.01}, "sites": [["Fe", "4e", 0.0179, 0.1445, 0.1064], ["Al", "4e", 0.3578, 0.174, 0.5533], ["P", "4e", 0.2218, 0.5975, 0.9317], ["O", "4e", 0.0878, 0.6801, 0.0596], ["O", "4e", 0.1205, 0.5492, 0.683], ["O", "4e", 0.2689, 0.2221, 0.2554], ["O", "4e", 0.2837, 0.0173, 0.5961], ["O", "4e", 0.3954, 0.6757, 0.8899]], "relaxed_in": "r²SCAN+U (U = 2.5 eV on Fe)", "starting_structure": "a calculated one from the Materials Project"}, "values": {"refractive_index_at_long_wavelengths": 1.61, "electronic_permittivity": 2.6, "refractive_index_at_589_nm": 1.63, "refractive_index_at_589_nm_by_polarisation": {"at 27° from a": 1.61, "along b": 1.63, "at 35° from c": 1.64}, "birefringence_at_long_wavelengths": 0.024, "birefringence_at_589_nm": 0.026, "abbe_number": 59, "onset_of_direct_absorption_at_1_per_μm_eV": 4.54, "onset_above_band_gap_eV": 0.6, "onset_of_direct_absorption_at_10_per_μm_eV": 6.95, "direct_absorption_at_589_nm_per_μm": 0, "efficiency_of_an_ideal_solar_cell_0.5_μm_thick_by_direct_absorption_percent": 0.0}, "ground_state": {"method": "r²SCAN+U", "program": "dft", "energy_above_hull_meV_per_atom": 0, "magnetic_order": "antiferromagnetic", "kind_of_order_is_decided_in_this_method": false}, "notes_on_the_results": {"notes": ["Every transition is moved up by 0.65 eV, which makes the least direct gap 3.96 eV, as in HSE06. That is also its band gap, to within 0.02 eV.", "The transition across r²SCAN+U's least direct gap, at Γ, is forbidden or nearly so: its Kane energy 2|p|²/m is under 0.01 eV. No transition at that point up to 3.0 eV higher has a mean Kane energy of 1 eV.", "Direct absorption that is under 1 per μm, but can still matter in a thick piece, begins at the least direct gap of 3.96 eV.", "Some polarisation reaches 1 per μm at 4.15 eV, and each has done so by 5.74 eV. But they don't all reach it at once until 5.99 eV.", "The remaining notes are on the crystal's structure and ground state.", "The magnetic order is undecided, since the lowest states are too close to rank with confidence.", "The gap depends on the order: in r²SCAN+U and on the same k-points, another state, with a net moment of 4.0 μB per formula unit, has a gap that is 0.15 eV narrower."]}, "run_times": {"this_property": ["HSE06 single point (32 atoms, 20 k-points, spin-polarised): 75 s on 16 vCPUs (AMD EPYC).", "r²SCAN+U single point with independent-particle optics, 2 runs (32 atoms, 108 k-points, spin-polarised): 1.8 min (1 k-point for the optics, 69 empty bands) and 14 min (111 empty bands) on 16 vCPUs (AMD EPYC).", "Together these used 4.5 vCPU-hours."]}}